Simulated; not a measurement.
{"formula": "Cd2Ge2As3P", "space_group": "C2", "property": "point defect", "of": {"defect": "Co on Ge's site"}, "method": {"name": "r²SCAN+rVV10 supercell at one k-point, searched from several starting structures in PBEsol, corrected for its size, and set against HSE06's band edges", "program": "VASP 6.6.1, with our DFT code for the band edges and the permittivity, and pydefect 0.10.1 for the correction", "known_error": "Twenty-nine levels of Ti to Cu, nearly all in tetrahedral semiconductors, were 0.2 eV from measured ones on average, but both in gaps of over 3.5 eV were 0.8 too high; formation energies were 0.5 eV off for Schottky and Frenkel pairs, nearly all in halides, and a like calculation of neutral oxygen vacancies was 0.8 eV off."}, "caution": "Some of these results are doubtful; see the notes after them.", "values": {"host_band_gap_eV": 0.82, "stable_charges": [1, 0, -1, -2], "transition_levels": [{"charges": "+1/0", "above_valence_band_eV": null, "below_conduction_band_eV": null}, {"charges": "0/-1", "above_valence_band_eV": null, "below_conduction_band_eV": null}, {"charges": "-1/-2", "above_valence_band_eV": 0.6, "below_conduction_band_eV": 0.22}], "formation_energy_with_fermi_level_at_valence_band_top_eV": {"+1": 2.18, "0": null, "-1": 2.89, "-2": 3.49, "-3": 5.21}, "formation_energy_with_fermi_level_in_mid_gap_eV": null, "growth_for_these_energies": {"favours_the_defect": "most", "chemical_potentials_from_elements_at_0_K_eV": {"Co": -1.34, "Ge": 0.0}, "in_equilibrium_with": ["elemental Ge", "solid CdGeAs₂ from the Materials Project", "solid Cd₃As₂ from the Materials Project", "solid CoP₃ from the Materials Project"]}, "unpaired_electrons": {"+1": 0, "0": 1, "-1": 4, "-2": 3}, "capture_of_a_carrier": {"charge_before": -2, "captures": "hole", "zero_phonon_line_eV": 0.6, "relaxation_energy_eV": 0.04, "mean_phonon_energy_meV": null, "huang_rhys_factor": null, "classical_barrier_to_nonradiative_capture_eV": null, "emission_peak_if_radiative_eV": 0.55, "emission_width_at_300_K_eV": 0.11}}, "structure": {"cell": {"a": 12.538, "b": 5.921, "c": 5.879, "beta": 117.47}, "sites": [["Cd", "4c", 0.1205, 0, 0.8608], ["Ge", "4c", 0.1236, 0.5125, 0.3781], ["As", "2a", 0, 0.2878, 0], ["As", "4c", 0.2505, 0.2608, 0.7244], ["P", "2b", 0, 0.7225, 0.5]], "relaxed_in": "r²SCAN+rVV10", "starting_structure": "a calculated one from the Open Quantum Materials Database"}, "ground_state": {"method": "r²SCAN+rVV10", "program": "our DFT code", "energy_above_hull_meV_per_atom": 2, "magnetic_order": "none"}, "notes_on_the_results": {"notes": ["Charges from +3 to −3 were calculated, in a supercell of 48 atoms whose images lie 10.9 Å apart. There, at one mean-value k-point, away from Γ, VASP relaxed 32 defect structures with PBEsol, and then, with r²SCAN+rVV10, the best at each charge that the defect held. A relaxation stops, often at its first step in the second functional, once it is predicted to gain under 4 meV more in the first or 8 meV in the second, and that gain is counted. One that runs out of steps may have up to 50 meV left. The size correction (after Kumagai and Oba) uses a static permittivity of 13.7 to 14.2 by axis, from our DFT code's perturbation theory with r²SCAN. That functional gives this crystal a direct gap of only 0.45 eV, so the permittivity is a rough one, from a coarse k-mesh that avoids the points of high symmetry.", "Aligned by the mean electrostatic potential, HSE06's valence-band top lies 0.17 eV below r²SCAN+rVV10's, and its conduction-band bottom 0.20 eV above r²SCAN+rVV10's, whose gap is 0.44 eV with the supercell's settings. Unless it is said below, a deep level stays put while those edges move, so its depth changes by that edge's shift.", "At a charge of −1, with four unpaired electrons and 70% of the atoms' spin on one Co, it has 1 P at 2.20 Å and 3 As at 2.31 Å, where Ge had 1 P at 2.34 Å and 3 As at 2.43 Å. At a charge of −2, with three unpaired electrons and 82% of the atoms' spin on one Co, it has 1 P at 2.21 Å and 3 As at 2.32 Å, where Ge had 1 P at 2.34 Å and 3 As at 2.43 Å. At a charge of 0, with one unpaired electron and 81% of the atoms' spin on one Co, it has 1 P at 2.16 Å and 3 As at 2.25 Å, where Ge had 1 P at 2.34 Å and 3 As at 2.43 Å. At a charge of +1, it has 1 P at 2.14 Å and 3 As at 2.24 Å, where Ge had 1 P at 2.34 Å and 3 As at 2.43 Å.", "These energies put the crystal 2 meV per atom above its competing phases of other formulas, which is within the functional's error, so it is taken as level with them, which narrows the chemical potentials' range or fixes them.", "At a charge of −2 the defect can capture a hole from the valence-band top, which frees 0.60 eV. The atoms then move, by 1.1 amu^½ Å in mass-weighted distance, and give 0.04 eV to phonons, so the emission peaks at 0.55 eV. They relax too little within the cell for the phonons' energy to be told from noise, but by a classical estimate the band is 0.11 eV wide at half its height at 300 K. As it came, that energy is 22 meV, for a Huang–Rhys factor of 1.9, which is only for information. The two states' parabolas cross 1.8 eV up, which is the classical barrier to capture without light. Any error in HSE06's gap passes into these energies. This isn't the light of a transition within Co's own d or f shells, which wasn't calculated. With so little relaxation the barrier can't be told from noise either. In our tests in GaN, this method's emission peaks were 0.15 to 0.9 eV too low.", "At a charge of +1 at least one starting structure didn't settle, or rearranged the whole cell, and is left out. Where Co has a partly filled d or f shell, its levels are less sure, since r²SCAN misplaces such a shell. That near the conduction-band bottom, and at so high a charge, (−1/−2) may not lie in the gap at all, given the error of the correction for the cell's size.", "These numbers aren't settled, and are only for information. With the Fermi level at the valence-band top, the formation energy came out at 2.45 eV at a charge of +2 and 2.33 eV at 0. Counted from the valence-band top, the runs put the level (+1/0) at 0.14 eV and the level (0/−1) at 0.56 eV. In mid-gap the formation energy came out at 2.33 eV.", "With the Fermi level at the valence-band top, the formation energy is 3.35 eV at a charge of +3. By these runs that charge is never stable, and in a larger cell the defect may not keep it.", "The energy at a charge of 0 and the levels beside it aren't settled, since they turn on whether one of its orbitals shifts with a band edge from r²SCAN to HSE06. Only the nearest neighbours are listed, so longer bonds may be left out.", "The remaining notes are on the crystal's structure and ground state.", "In r²SCAN+rVV10, a gap as narrow as this crystal's is often half the real one, or less."]}, "run_times": {"this_property": ["Our DFT code, r²SCAN single point, 2 runs (8 atoms): 12 s (48 k-points) and 16 s (200 k-points) on 4 vCPUs (Intel Xeon 6975P-C).", "Our DFT code, r²SCAN single point with band energies, 3 runs (8 atoms): from 11 s (135 k-points, bands at 5 k-points) to 31 s (135 k-points, bands at 172 k-points) on 4 vCPUs, summing to 60 s.", "Our DFT code, HSE06 single point with band energies (8 atoms, 75 k-points, bands at 2 k-points): 69 s on 16 vCPUs (AMD EPYC).", "Our DFT code, r²SCAN DFPT permittivity and Born charges with their ground state (8 atoms, 50 k-points): 1.9 min on 16 vCPUs (AMD EPYC).", "Our DFT code, r²SCAN DFPT Γ-point phonons with their ground state (8 atoms, 50 k-points): 13 min on 16 vCPUs (AMD EPYC).", "pydefect, finite-size charge corrections, 38 runs: 2 to 3 s each on 4 vCPUs, summing to 81 s.", "Its runs, timed or not, include those on the perfect crystal, and any on an element, but not those behind its hull of competing phases."]}}